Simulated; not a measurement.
{"formula": "Rb2Zn3(SeO3)4", "space_group": "P2_1/c", "property": "relaxed structure and ground state", "method": {"name": "r²SCAN+rVV10", "program": "dft", "in_general": "The crystal is relaxed with density functional theory in a plane-wave PAW code, using r²SCAN+rVV10, with spin. That is r²SCAN, a meta-GGA functional, with the nonlocal rVV10 term for dispersion forces. DFT starts from a learned potential's guess (PET-MAD or PET-OMat) where that lies near the starting structure, and from the starting structure too where the guess goes far. A few collinear magnetic orders are tried wherever a moment survives, and the relaxation keeps the starting symmetry unless such an order lowers it. All this is at 0 K, for perfectly ordered crystals, without zero-point energy, spin–orbit coupling or a Hubbard U."}, "structure": {"cell": {"a": 14.052, "b": 6.951, "c": 14.551, "beta": 94.16}, "sites": [["Rb", "4e", 0.0004, 0.1342, 0.3372], ["Rb", "4e", 0.4946, 0.6632, 0.1719], ["Zn", "4e", 0.1077, 0.1579, 0.0786], ["Zn", "4e", 0.2596, 0.1067, 0.7715], ["Zn", "4e", 0.3859, 0.1265, 0.0783], ["Se", "4e", 0.118, 0.6216, 0.4034], ["Se", "4e", 0.246, 0.5577, 0.7268], ["Se", "4e", 0.2559, 0.0015, 0.5518], ["Se", "4e", 0.3841, 0.6774, 0.4061], ["O", "4e", 0.0123, 0.7265, 0.3673], ["O", "4e", 0.0805, 0.0852, 0.9497], ["O", "4e", 0.1436, 0.0729, 0.5709], ["O", "4e", 0.1497, 0.5477, 0.2987], ["O", "4e", 0.1782, 0.5667, 0.6248], ["O", "4e", 0.2, 0.1421, 0.2753], ["O", "4e", 0.3039, 0.2018, 0.5063], ["O", "4e", 0.3101, 0.5013, 0.1606], ["O", "4e", 0.3544, 0.025, 0.1991], ["O", "4e", 0.3735, 0.0407, 0.8531], ["O", "4e", 0.4058, 0.6204, 0.5188], ["O", "4e", 0.4934, 0.7534, 0.3777]], "relaxed_in": "r²SCAN+rVV10", "starting_structure": "a measured one from the Crystallography Open Database", "before_relaxation": {"space_group": "P2_1/c", "cell": {"a": 14.063, "b": 7.103, "c": 14.608, "beta": 94.31}, "sites": [["Rb", "4e", 0.0001, 0.1315, 0.339], ["Rb", "4e", 0.4964, 0.6597, 0.1673], ["Zn", "4e", 0.1052, 0.1591, 0.0758], ["Zn", "4e", 0.2582, 0.101, 0.7702], ["Zn", "4e", 0.3867, 0.1257, 0.0782], ["Se", "4e", 0.1187, 0.6181, 0.4045], ["Se", "4e", 0.2446, 0.5437, 0.7274], ["Se", "4e", 0.2556, 0.0068, 0.552], ["Se", "4e", 0.383, 0.6713, 0.4061], ["O", "4e", 0.016, 0.7262, 0.3717], ["O", "4e", 0.0794, 0.0836, 0.9475], ["O", "4e", 0.145, 0.0764, 0.5702], ["O", "4e", 0.1504, 0.5539, 0.3008], ["O", "4e", 0.1774, 0.5582, 0.6274], ["O", "4e", 0.2006, 0.15, 0.2735], ["O", "4e", 0.3058, 0.1983, 0.5095], ["O", "4e", 0.308, 0.5044, 0.1594], ["O", "4e", 0.3518, 0.0324, 0.1998], ["O", "4e", 0.3717, 0.0399, 0.8534], ["O", "4e", 0.4045, 0.6162, 0.5178], ["O", "4e", 0.4908, 0.7456, 0.3788]]}}, "values": {"volume_Å3_per_atom": 16.88, "density_g_per_cm3": 4.1, "formation_energy_eV_per_atom": -1.357, "cohesive_energy_eV_per_atom": 3.82, "band_gap_eV": 4.54, "least_direct_gap_eV": 4.56, "magnetic_order": "none"}, "measured": ["The calculation began from the structure of COD 1560652 (Lü et al., Journal of Solid State Chemistry, 2016, doi:10.1016/j.jssc.2016.09.031)."], "notes_on_the_results": {"notes": ["Relaxed Rb₂Zn₃(SeO₃)₄: space group P2_1/c, 84 atoms in the primitive cell, 16.88 Å³ per atom, 4.10 g/cm³", "Neighbours: Rb1 and Rb2 have 7 O at 2.74 to 3.34 Å [1 more O at 3.54 to 3.63 Å]. Zn1, Zn2 and Zn3 have 4 O at 1.92 to 1.98 Å [ZnO₄, with angles of 91 to 132°]. Se1, Se2, Se3 and Se4 have 3 O at 1.69 to 1.71 Å [SeO₃ trigonal pyramid]. O1, O9 and O12 have 1 Se at 1.70 Å, 1 Zn at 1.97 to 1.98 Å (Se–O–Zn 122 to 126°) and 2 Rb at 2.87 to 3.24 Å. O2, O3, O4, O6, O8, O10 and O11 have 1 Se at 1.69 to 1.71 Å, 1 Zn at 1.94 to 1.98 Å (Se–O–Zn 121 to 128°) and 1 Rb at 2.74 to 3.01 Å. O5 has 1 Se at 1.71 Å, 1 Zn at 1.94 Å (Se–O–Zn 121°) and 1 Rb at 3.34 Å. O7 has 1 Se at 1.70 Å and 1 Zn at 1.92 Å (Se–O–Zn 122°). The shortest Zn–Zn distance is 3.77 Å and Rb–Zn 3.78 Å.", "DFT ends in this structure both from the starting structure and from a learned potential's guess.", "Formation energy: −1.357 eV per atom, from bcc Rb (space group Im-3m), hcp Zn (space group P6_3/mmc), trigonal Se (space group P3_121) and O₂ molecules.", "Magnetism: no moments survive from a start with parallel spins.", "Band gap (r²SCAN+rVV10): 4.54 eV, indirect, from Γ to a point near k = (0.31, 0.03, −0.21). At their nearest, the two edges' k-points lie 0.16 Å⁻¹ apart. The least direct gap is 4.56 eV, at a point near k = (0.17, 0, −0.08). Here k is in the reciprocal axes of the conventional cell."]}, "run_times": {"this_calculation": ["The learned potential PET-MAD, first guess at the structure, which DFT may not use (84 atoms): 20 s on 4 vCPUs (Intel Xeon).", "r²SCAN+rVV10 single point, 3 runs (84 atoms): from 68 s (36 k-points) to 2.2 min (8 k-points, spin-polarised) on 16 vCPUs, summing to 4.8 min.", "r²SCAN+rVV10 relaxation, 2 runs (84 atoms): 30 s (4 k-points, 6 steps) and 1.7 min (8 k-points, 9 steps) on 16 vCPUs.", "r²SCAN+rVV10 single point with band energies, 3 runs (84 atoms, 8 k-points): from 79 s (bands at 40 k-points) to 94 s (bands at 27 k-points) on 16 vCPUs (AMD EPYC), summing to 4.2 min.", "Together these used 3.0 vCPU-hours."]}}